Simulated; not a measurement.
{"material": "Two layers of HfS₂, antiparallel, under a vertical pressure of 2 GPa", "series": ["Two layers of HfS₂, antiparallel: the vertical pressure changes"], "method": "Plane-wave PAW DFT in VASP, with static nuclei and a dipole correction, for a free-standing stack. It's relaxed in r²SCAN+rVV10 at 380 eV and 12×12 k-points, and again in each of rev-vdW-DF2, optB86b-vdW and LDA, on that method's own lattice. The lattice is the lone layer's. HSE06-D3(BJ) gives single points on the r²SCAN+rVV10 structures, at 350 eV and 9×9 k-points. Levels are generalised Kohn–Sham ones, on the mesh and the lines of symmetry, or for HSE06 on its mesh and at the main method's edges and valleys. Spin–orbit coupling is left out unless it's named, and starts with spin were tried in r²SCAN+rVV10. Each layer's type of structure is assumed, and it may never have been made in that form. The whole upper layer is shifted along the cell's long diagonal, and at each shift only its mean place in the plane is held. Each stacking keeps its symmetry, which in the hollows is threefold. Barriers and stresses are read from a Fourier series through those energies and slopes. The pressure is a constant force on the outermost atoms, whose work the energies include. Real bilayers switch by moving their walls, so the barrier gives no coercive field. The FFT grids are set by hand, so that compared runs share them, and VASP warns wherever one is under its accurate size.", "definitions": "In the eclipsed stacking the facing anions lie over each other, and the hollow ones are a third and two thirds of the cell's long diagonal from it. A stacking's letters are its planes' sites from the bottom, with capitals for the anions and a space between layers. Two layers are parallel if the sites run the same way from the first plane of each to its second. The binding energy is against the layers alone on the same lattice, per area of one interface, and a spacing is between the facing planes of atoms. The potential's step is the electrostatic potential in the vacuum above less that below, and so is positive where the dipole points up. An electron's vacuum level is that much higher below than above. The polarisation is the dipole per area, which is ε₀ times the step. The moved electrons are those that cross the middle of a gap as the layers are put together.", "known_errors": ["Against measurements, r²SCAN+rVV10's mean absolute error, as a share of their mean, is 16% for the steps of BN's and four dichalcogenides' parallel stacks of 2 to 6 layers (chiefly Wang et al., arXiv:2108.07659, and Cao et al., arXiv:2407.20303; 14 values, mostly too low; 18% in changes between like cases, with 13 of 16 the right way; mark met); 2.8% for a BN bilayer's steps up to 1.7 GPa (arXiv:2609.30491; 5 values, mostly too high; 13% in changes between like cases, with 10 of 10 the right way; mark met); 6% for the splittings at K between the layers of WSe₂ (2 values; 36% in changes between like cases, with 1 of 1 the right way; mark met); 7% for bilayers' shear modes (10 values, mostly too low; 29% in changes between like cases, with 4 of 4 the right way; mark met); 6% for their breathing modes (7 values, mostly too low; 48% in changes between like cases, with 5 of 5 the right way; mark met); 51% for a shear wall's width in WS₂ (Weston et al., arXiv:1911.12664, who don't define it; 1 value, too high; mark missed); 0.3% for hexagonal layers' lattice constants, against their bulk crystals' (11 values, mostly too high; 2.2% in changes between like cases, with 53 of 53 the right way; mark met); 1.6% for the distances between layers' middles, against their bulk crystals' (13 values, mostly too high; 3.4% in changes between like cases, with 67 of 67 the right way; mark met). The marks are our own, and were set beforehand.", "Barriers and binding energies weren't checked against measurements. In an early sample of these bilayers, the bridge's energy differs from the RPA's by 6% (40 cases, and 30% at worst) in r²SCAN+rVV10, and by 77% (40 cases, mostly above, and 124% at worst) in HSE06-D3(BJ). Neither the RPA nor HSE06-D3(BJ) has its own spacings, on which that energy depends steeply.", "The LDA has no long-range dispersion. Its binding energies in an early sample of bilayers differ from r²SCAN+rVV10's by 34% (144 cases, mostly below, and 50% at worst).", "In an early sample, Quantum ESPRESSO differs from VASP by 7% (47 cases, mostly below, and at worst −9.9 against +1.9 mV) in the step, and 11% (56 cases, mostly below, and 18% at worst) in the bridge's energy. Each such percentage is the sum of the differences' sizes over the sum of the values'. A later case can differ by more than the sample's worst.", "A Janus layer's own step differs between the codes through Quantum ESPRESSO's potentials, which were made for PBE. In one MoSSe layer its step is 11% under VASP's with PseudoDojo's and 5% over with SG15's, while harder potentials move VASP's by under 2%.", "Band edges and gaps weren't checked against measurements. These methods' gaps, HSE06's included, are usually under a free layer's quasiparticle gap."], "layers_from_the_bottom": [{"layer": "HfS₂", "structure": "octahedral (T)", "r²SCAN+rVV10": {"own_lattice_constant_A": 3.627, "strain_percent": 0.0, "size_of_its_own_step_V": 0.0}}], "symmetry": "The two hollow stackings are each other's mirror images, with the same energy and opposite dipoles. So only the first is listed, and the bridge and the eclipsed stacking have no vertical dipole.", "lattice_constant_A": {"r²SCAN+rVV10": 3.627, "rev-vdW-DF2": 3.617, "optB86b-vdW": 3.612, "LDA": 3.564}, "stackings": {"first hollow": {"sites": "AbC AcB", "spacing_A": {"r²SCAN+rVV10": 2.862, "rev-vdW-DF2": 2.8, "optB86b-vdW": 2.805, "LDA": 2.695}, "potential's_step_mV": {"r²SCAN+rVV10": 35.5, "rev-vdW-DF2": 49.6, "optB86b-vdW": 50.1, "LDA": 72.2, "HSE06-D3(BJ)": 25.7}, "upward_force_left_on_the_upper_layer_eV_per_A_per_cell": {"HSE06-D3(BJ)": -0.127}, "electrons_moved_up_1e12_per_cm2": {"r²SCAN+rVV10": [-0.85]}, "rise_of_the_mean_potential_at_the_atoms_between_the_layers_mV": {"r²SCAN+rVV10": 25.0, "rev-vdW-DF2": 37.5, "rev-vdW-DF2 with spin–orbit coupling": 37.8, "optB86b-vdW": 37.9, "LDA": 53.7, "HSE06": 16.5}, "shear_mode_of_rigid_layers_per_cm": {"r²SCAN+rVV10": 18.4, "rev-vdW-DF2": 18.4, "optB86b-vdW": 18.4, "LDA": 18.3}, "breathing_mode_of_rigid_layers_per_cm": {"r²SCAN+rVV10": 43.3, "rev-vdW-DF2": 43.7, "optB86b-vdW": 43.4, "LDA": 45.7}, "gap_eV": {"r²SCAN+rVV10": 1.561, "rev-vdW-DF2": 1.116, "rev-vdW-DF2 with spin–orbit coupling": 1.037, "optB86b-vdW": 1.117, "LDA": 0.873, "HSE06": 2.03}, "valence_and_conduction_edges_against_the_vacuum_above_eV": {"r²SCAN+rVV10": [-6.674, -5.113], "rev-vdW-DF2": [-6.457, -5.341], "rev-vdW-DF2 with spin–orbit coupling": [-6.382, -5.345], "optB86b-vdW": [-6.418, -5.302], "LDA": [-6.317, -5.445], "HSE06": [-6.971, -4.941]}, "their_places": {"r²SCAN+rVV10": ["Γ, with 62% and 38% on the layers from the bottom", "M, with 32% and 68% on the layers from the bottom"], "rev-vdW-DF2 with spin–orbit coupling": ["Γ, with 65% and 35% on the layers from the bottom", "M, with 28% and 72% on the layers from the bottom"], "HSE06": ["Γ, with 57% and 42% on the layers from the bottom", "M, with 42% and 58% on the layers from the bottom"]}}, "bridge": {"sites": "midway between the hollows", "energy_over_the_first_hollow_meV_per_cell": {"r²SCAN+rVV10": 22.85, "LDA": 21.17, "HSE06-D3(BJ)": 29.34}, "spacing_A": {"r²SCAN+rVV10": 2.938, "LDA": 2.767}, "upward_force_left_on_the_upper_layer_eV_per_A_per_cell": {"HSE06-D3(BJ)": -0.123}}, "eclipsed": {"sites": "AbC CbA", "energy_over_the_first_hollow_meV_per_cell": {"r²SCAN+rVV10": 127.49, "optB86b-vdW": 122.6, "LDA": 108.24, "HSE06-D3(BJ)": 159.27}, "spacing_A": {"r²SCAN+rVV10": 3.311, "rev-vdW-DF2": 3.238, "optB86b-vdW": 3.24, "LDA": 3.126}, "upward_force_left_on_the_upper_layer_eV_per_A_per_cell": {"HSE06-D3(BJ)": -0.114}}}, "sliding_between_the_hollows": {"change_in_the_step_from_the_first_to_the_second_mV": {"r²SCAN+rVV10": -71.0, "rev-vdW-DF2": -99.2, "optB86b-vdW": -100.1, "LDA": -144.4, "HSE06-D3(BJ)": -51.4}, "half_the_change_in_polarisation_pC_per_m": {"r²SCAN+rVV10": 0.314, "rev-vdW-DF2": 0.439, "optB86b-vdW": 0.443, "LDA": 0.639, "HSE06-D3(BJ)": 0.227}, "methods_agree_on_that_change's_sign": "yes", "barrier_from_the_lower_hollow_meV_per_cell": {"r²SCAN+rVV10": 22.85, "LDA": 21.17}, "barrier_from_the_lower_hollow_meV_per_A2": {"r²SCAN+rVV10": 2.005, "LDA": 1.924}, "largest_shear_stress_out_of_the_lower_hollow_MPa": {"r²SCAN+rVV10": 479.0, "optB86b-vdW": 477.0, "LDA": 471.0}}, "lone_wall_between_opposite_domains": {"model": "These are worked out from each method's sliding curve and the layer's stiffness, by the continuum Frenkel–Kontorova model of two flat sheets that share the strain, and not from a cell with a wall in it. A shear wall runs along the slip, and a tensile one across it. The width is the slip over its steepest gradient.", "layer's_C11_and_C12_N_per_m": {"r²SCAN+rVV10": [90.8, 16.0], "rev-vdW-DF2": [83.9, 14.4], "optB86b-vdW": [84.6, 14.8], "LDA": [86.6, 15.0]}, "shear_wall's_energy_eV_per_nm": {"r²SCAN+rVV10": 0.95, "rev-vdW-DF2": 0.91, "optB86b-vdW": 0.91, "LDA": 0.898}, "shear_wall's_width_nm": {"r²SCAN+rVV10": 3.57, "rev-vdW-DF2": 3.44, "optB86b-vdW": 3.45, "LDA": 3.51}, "tensile_wall's_energy_eV_per_nm": {"r²SCAN+rVV10": 1.481, "rev-vdW-DF2": 1.415, "optB86b-vdW": 1.416, "LDA": 1.396}, "tensile_wall's_width_nm": {"r²SCAN+rVV10": 5.57, "rev-vdW-DF2": 5.35, "optB86b-vdW": 5.38, "LDA": 5.45}}, "r²SCAN+rVV10_along_the_long_diagonal": {"shift_from_the_eclipsed_stacking_A": [0.0, 1.047, 2.094, 2.618, 3.141], "energy_meV_per_cell": [127.49, 73.52, 0.0, 12.76, 22.85], "spacing_A": [3.311, 3.11, 2.862, 2.903, 2.938], "potential's_step_mV": [0.0, 12.2, 35.5, 26.5, 0.0]}, "r²SCAN+rVV10_structure_in_the_first_hollow": {"cell_A": [[3.1411, -1.8135, 0.0], [3.1411, 1.8135, 0.0], [0.0, 0.0, 23.0]], "fractional_positions": {"S": "0.0000 0.0000 0.3136; 0.6667 0.6667 0.4378; 0.0000 0.0000 0.5622; 0.3333 0.3333 0.6864", "Hf": "0.3333 0.3333 0.3756; 0.6667 0.6667 0.6244"}}, "run_times": ["r²SCAN+rVV10 relaxation in VASP, 5 runs (3 to 6 atoms): 53 to 363 s each on 8 vCPUs (AMD EPYC).", "r²SCAN+rVV10 relaxation in VASP, 6 runs (3 to 6 atoms): 103 to 644 s each on 16 vCPUs (AMD EPYC, Intel Xeon).", "r²SCAN+rVV10 single point and bands in VASP (6 atoms): 120 s on 16 vCPUs (AMD EPYC).", "r²SCAN+rVV10 single points in VASP (6 atoms): 549 s on 8 vCPUs (AMD EPYC).", "rev-vdW-DF2 relaxation in VASP, 9 runs (3 to 6 atoms): 33 to 1,045 s each on 8 vCPUs (AMD EPYC, Intel Xeon).", "rev-vdW-DF2 single point and bands in VASP (6 atoms): 115 s on 8 vCPUs (AMD EPYC).", "rev-vdW-DF2 single point and bands with spin–orbit coupling in VASP (6 atoms): 318 s on 16 vCPUs (Intel Xeon).", "rev-vdW-DF2 single points in VASP (6 atoms): 436 s on 8 vCPUs (AMD EPYC).", "optB86b-vdW relaxation in VASP, 9 runs (3 to 6 atoms): 38 to 839 s each on 8 vCPUs (AMD EPYC, Intel Xeon).", "optB86b-vdW single point and bands in VASP (6 atoms): 159 s on 8 vCPUs (AMD EPYC).", "optB86b-vdW single points in VASP (6 atoms): 358 s on 8 vCPUs (AMD EPYC).", "LDA relaxation in VASP, 9 runs (3 to 6 atoms): 21 to 458 s each on 8 vCPUs (AMD EPYC, Intel Xeon).", "LDA single point and bands in VASP (6 atoms): 125 s on 8 vCPUs (AMD EPYC).", "LDA single points in VASP (6 atoms): 166 s on 8 vCPUs (AMD EPYC).", "HSE06-D3(BJ) single point in VASP, 3 runs (6 atoms): 529 to 1,231 s each on 32 vCPUs (AMD EPYC).", "r²SCAN+rVV10 single points with spin in VASP (6 atoms): 496 s on 8 vCPUs (AMD EPYC).", "r²SCAN+rVV10 single points of the layers, together and alone, in VASP (6 atoms): 340 s on 8 vCPUs (AMD EPYC)."]}